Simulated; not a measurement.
{"formula": "MgAl2Se4", "space_group": "I-4", "property": "Seebeck coefficient against doping and temperature", "of": {"carriers": "holes"}, "method": {"name": "Boltzmann equation at a constant relaxation time, on r²SCAN's bands with spin–orbit coupling and without rVV10", "program": "The DFT code and BoltzTraP2 26.3.1", "known_error": "In our only tests with gaps over 1 eV in r²SCAN, on three oxides and TiCoSb, whose gaps reach 2.2 eV, it fell short of all 14 measured coefficients, typically by a third."}, "notes": ["BoltzTraP2 interpolated the bands from 320 k-points that symmetry leaves distinct, and misses further points near the edges by about 2 meV.", "Each mass is that of one parabolic band with as many holes and the same conductivity or Seebeck coefficient.", "The values without an axis are for grains of all orientations side by side.", "While one sign of carrier conducts, the coefficient depends on how the relaxation time changes with energy, and not on its length. The second set of values has scattering in proportion to the density of states, which in doped crystals missed measurements by more, nearly always falling short, and sometimes had the wrong sign.", "Doping only moves the Fermi level in the static crystal's bands, which is crude at 10²¹ per cm³. Phonon drag and polarons are left out, and whether the crystal can be so doped or so heated isn't calculated.", "The remaining notes are on the crystal's structure and ground state.", "The gap in r²SCAN+rVV10 is typically 20 to 30% too narrow, by our tests."], "caution": "Some of these results are doubtful; see the notes after them.", "values": {"net_doping_per_cm3": [1e+18, 1e+19, 1e+20, 1e+21], "seebeck_coefficient_microvolt_per_K": {"300 K": [664, 467, 277, 125], "600 K": [774, 575, 378, 191], "900 K": [819, 620, 422, 227]}, "seebeck_coefficient_with_scattering_by_density_of_states_microvolt_per_K": {"300 K": [560, 364, 179, 38], "600 K": [691, 492, 297, 126], "900 K": [766, 568, 371, 188]}, "seebeck_coefficient_by_axis_microvolt_per_K": {"a": {"300 K": [658, 460, 270, 117], "600 K": [766, 568, 371, 184], "900 K": [816, 618, 420, 226]}, "c": {"300 K": [678, 481, 291, 139], "600 K": [786, 588, 391, 201], "900 K": [823, 624, 426, 229]}}, "conductivity_over_relaxation_time_1e18_per_ohm_m_s": {"300 K": [0.016, 0.16, 1.6, 13], "600 K": [0.011, 0.11, 1.0, 9.2], "900 K": [0.008, 0.08, 0.79, 7.3]}, "conductivity_over_relaxation_time_by_axis_1e18_per_ohm_m_s": {"a": {"300 K": [0.016, 0.16, 1.6, 12], "600 K": [0.0099, 0.099, 0.97, 8.4], "900 K": [0.0073, 0.073, 0.72, 6.6]}, "c": {"300 K": [0.016, 0.16, 1.6, 14], "600 K": [0.012, 0.12, 1.2, 11], "900 K": [0.0093, 0.093, 0.93, 8.7]}}, "fermi_level_below_the_valence_band_top_eV": {"300 K": [-0.13, -0.07, 0.0, 0.08], "600 K": [-0.34, -0.22, -0.1, 0.03], "900 K": [-0.57, -0.39, -0.21, -0.02]}, "conductivity_mass_in_electron_masses": {"300 K": [1.7, 1.7, 1.8, 2.2], "600 K": [2.7, 2.7, 2.7, 3.1], "900 K": [3.5, 3.5, 3.6, 3.9]}, "seebeck_mass_in_electron_masses": {"300 K": [3.8, 3.8, 3.9, 4.8], "600 K": [4.4, 4.4, 4.4, 4.4], "900 K": [4.1, 4.1, 4.1, 4.0]}, "highest_power_factor_over_relaxation_time_1e10_W_per_m_K2_s": {"300 K": 20, "600 K": 33, "900 K": 38}, "doping_at_that_power_factor_per_cm3": {"300 K": 9e+20, "600 K": 1e+21, "900 K": 1e+21}, "seebeck_coefficient_at_that_power_factor_microvolt_per_K": {"300 K": 129, "600 K": 191, "900 K": 227}, "gap_of_these_bands_eV": 3.28}, "structure": {"cell": {"a": 5.733, "c": 10.701}, "sites": [["Mg", "2a", 0, 0, 0], ["Al", "2b", 0, 0, 0.5], ["Al", "2c", 0, 0.5, 0.25], ["Se", "8g", 0.2341, 0.2389, 0.6343]], "relaxed_in": "r²SCAN+rVV10", "starting_structure": "a calculated one from the Alexandria database"}, "ground_state": {"method": "r²SCAN+rVV10", "program": "dft", "energy_above_hull_meV_per_atom": 0, "magnetic_order": "none"}, "notes_on_the_results": {"notes": ["The bands have a gap of 3.28 eV, against a gap of 3.39 eV without spin–orbit coupling.", "Within 0.3 eV of their top, the valence bands have maxima at Γ (one valley), at Γ (one valley, 0.03 eV lower), at a point near k = (0.51, 0.04, 0) (4 valleys, in one spin–orbit branch, 0.12 eV lower), at the zone-boundary point k = (0.5, 0.5, 0) (2 valleys, 0.12 eV lower) and further off at other points. Here k is in the reciprocal axes of the conventional cell. Valleys with a barrier of under 15 meV between them count as one. Where the coupling parts the spins, a valley that is named for a point may lie beside it.", "The highest power factor is sought among the dopings of 10¹⁷ to 10²¹ per cm³ that give the coefficient the carriers' own sign, and leave the Fermi level within 0.5 eV of the gap. At 600 and 900 K it is still rising at one of those limits."]}, "run_times": {"this_property": ["r²SCAN single point, 2 runs (7 atoms): 10 s (4×4×4 k-mesh) and 12 s (245 k-points) on 4 vCPUs (AMD EPYC).", "r²SCAN single point with band energies, 3 runs (7 atoms, 4×4×4 k-mesh): from 10 s (bands at 6 k-points) to 18 s (bands at 62 k-points) on 4 vCPUs (AMD EPYC), summing to 41 s.", "r²SCAN+SOC single point with band energies, 3 runs (7 atoms, 4×4×4 k-mesh): from 16 s (bands at 39 k-points) to 72 s (bands at 139 k-points) on 16 vCPUs (Intel Xeon), summing to 2.1 min.", "r²SCAN+SOC single point with band energies (7 atoms, 4×4×4 k-mesh, bands at 3 k-points): 16 s on 4 vCPUs (Intel Xeon).", "BoltzTraP2, band interpolation and Boltzmann transport (7 atoms, 18 bands, 320 irreducible k-points): 26 s on 4 vCPUs (AMD EPYC).", "BoltzTraP2, band interpolation and search for valleys (7 atoms, 18 bands, 320 irreducible k-points): 19 s on 4 vCPUs (AMD EPYC).", "Together these used 42 vCPU-minutes."]}}